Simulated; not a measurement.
{"film": "CuAl2", "face": "θ-CuAl₂(101)", "precursor": "Cu(hfac)(vtms)", "co_reactants": ["AlH3(N(CH3)3)"], "abbreviations": {"vtms": "vinyltrimethylsilane, SiC5H12", "Hhfac": "hexafluoroacetylacetone (enol), C5H2O2F6", "hfac": "hexafluoroacetylacetonate, C5HO2F6"}, "about": "A calculated cycle of thermal atomic layer deposition (ALD), in growth on one face of the film itself, so it says nothing of nucleation on another material. Its values are calculated, and use a measurement only where they say so. The precursor and the process may never have been tried, and volatility wasn't calculated. * marks an adsorbed species, (g) a gas and (s) a solid. Formulas show which atoms are joined, and no multiple bonds.", "caveat": "In rev-vdW-DF2's tests of this slab with Cl, CO and an adatom, a finer k-mesh than the energies' moved an energy of adsorption by up to 0.03 eV (2.5%), a wider cell (where the site was the same) by 0.01 eV (1.1%), and more held layers by 0.11 eV (10.4%), where the percentages are of those energies' mean size. By rev-vdW-DF2's static energies this ending would take up more Al even at the film's Al-poor limit, so a lone fragment here binds to a face that would probably be partly covered. The film is taken to be this form of the crystal, though it may grow in another, or be amorphous.", "series": ["Thermal ALD on θ-CuAl₂(101) with AlH3(N(CH3)3), in which the metal's precursor changes", "Thermal ALD on θ-CuAl₂(101) from Cu(hfac)(vtms), in which the co-reactant changes", "Thermal ALD from Cu(hfac)(vtms) and AlH3(N(CH3)3), in which the film or its face changes"], "conditions": "Cu(hfac)(vtms) at 10 Pa for 2 s, then AlH3(N(CH3)3) at 100 Pa for 10 s, each followed by 5 s in vacuum.", "method": {"slab": "The slab was cut from the crystal at rev-vdW-DF2's lattice (a = 6.044, c = 4.870 Å), and is 6.3 Å thick, with its lowest 42% of atoms held and Al and Cu outermost. In rev-vdW-DF2 its surface energy is 20% above that of the lowest face that was tried, (001), at chemical potentials midway between those of the film's equilibria with its two neighbouring solids.", "dft": "Plane-wave PAW DFT in our DFT code. Each adsorbed fragment and each step was calculated alone on a slab about 11 to 14 Å wide. Learned potentials proposed poses and paths, and rev-vdW-DF2 gave the structures and the adsorbates' harmonic vibrations. r²SCAN+rVV10, optB88-vdW and RPBE are single points on those. optB88-vdW is close kin to rev-vdW-DF2, so their agreement shows little. RPBE has no dispersion, and can leave a molecule unbound on those structures, which acts as a false barrier to its landing, so its kinetics means little for bulky precursors.", "network": "The steps were listed by rule: the loss of each ligand, the scissions of small fragments, chosen transfers of H and of ligands, and the ways to volatile products. A step outside that list may be faster. A metal complex or silane that any of our cycles doses is taken only in the pose in which it lands, even where a step makes it on the face. Some have a form that is lower by 0.2 to about 2 eV, so such a step can be far too slow. A larger ligand breaks down only by the one or two routes that a rough search with the learned potential PET-MAD found easiest, and takes H in one order. That choice matters: for one Ru precursor, adding other cycles' carbon fragments cut the growth 7 to 600 times, and the precursor's own deposition thousands of times. The co-reactant by itself runs on all this cycle's steps, which depend on the precursor's ligands, so its own deposit, and whether growth counts as self-limited, can differ greatly between cycles on one face.", "rates": "Harmonic transition-state theory, on the adsorbates' own modes less a saddle's lowest, with those under 50 cm⁻¹ raised to that, and ideal gases with their full entropy. There's no tunnelling, and equivalent paths count once. Diffusion and a molecule's landing in its adsorbed state are assumed to have no barrier. An atom joins or leaves a solid, with no barrier, as a bare adatom. On a flat face a lone one usually lies well above the solid, so the last ligand may leave more easily at a real step or island. A metal atom can also do so with one of the face's O, as at a kink, and in a further run with one halogen. Either can give etching, which may or may not be real. Where DFT's layers of a compound film's own elements, or of Al or Zn, gather into islands, atoms also pass straight between those and the solids, which can speed etching as well as growth, though a step's values are a lone adatom's. Other atoms first have to leave theirs.", "simulation": "Our own mean-field rate equations, with 15 sites a nm² and nothing fitted to measurements, ran from the clean face for up to 100 cycles. Residues can go on building up for thousands, so even a growth that isn't marked as still changing may later fall, or stop. By-products never return, one with a metal, Si or B but no C or H leaves no faster than its vapour pressure in that functional allows (where it isn't also a reactant, and the calculated solids and 100 Pa of O2 can make it up; RPBE's is often many powers of ten above the others', and can give false etching), and the face keeps its structure. In a cycle, residues stay on top and block the face, and a solid that their chemical potentials favour is only noted. The precursor was also run by itself, on the steps that all its cycles on this face share, and once more with its metal's carbides, nitrides, oxides and phosphides free to grow and one atomic layer of the film within reach. Any carbon of its own can also become graphite, with no barrier, in a third such run, and in no other. In those three its own O, and its N except on a nitride, are crowded as its other fragments are. No other solid has a surface of its own, so the model can miss the growth of an oxide that ends a real window. The cycles ended sooner only where they repeated exactly, or were very slow to integrate. Any others are marked as still changing if their deposit varied by over 5% plus 0.005 atoms a nm² in the last 30, unless they swing. A swing's mean can depend on the time steps. The metal and each calculated compound of the film's two elements can grow, with no barrier to nucleation or to mixing, though a bare metal atom reaches a compound only through its pure solid, and one atomic layer of the earlier film can react in each cycle, or in the whole of a reactant's run by itself. Many windows rest on that depth. Bare foreign adatoms that are under 1e-20 a site name no solid, unless the face also holds islands of them, or bare carbon chains.", "crowding": "A fragment's binding weakens as in DFT's layers of it, or of one with the same two or more atoms other than H, and steeply beyond the densest, which a small cell can make too sharp for a large ligand. Any other, and NH3, is raised by the layer's spreading pressure times its van der Waals footprint, and if it's volatile by at most its binding. Any attraction in DFT's layers is left out, unless single atoms gather into islands. A gas with a calculated vapour pressure counts as volatile above 1e-4 Pa, a sharp switch that can itself start or stop the growth. Only this cycle's own layers lend their curves, so another cycle on this face may crowd the same fragment differently. A molecule that may lie on top of the layer takes almost no room, so one that evaporates slowly can pile up past a layer. A metal complex's saddle is raised as its reactants are, and any other by the mean of its two sides. There are no hydrogen bonds between unlike species, so NH3 and H2O are hindered too much. In 5678 of our rev-vdW-DF2 calculations of a fragment or a saddle in a layer of another, made after this rule was chosen, the mean rise was 0.52 eV, and 0.80 eV by this rule, whose mean error was 0.50 eV (77% of the rises' mean size). 40% of those layers were of O, CO, Cl or F, and 75% on pure metals. A full layer can jam, since a step's products need their whole size in it, which can give a false lack of growth. Growth can be very sensitive to those sizes: making one residue 7% smaller cut one cycle's a hundredfold, and giving fragments that differ only in H their own sizes, in place of one, moved some onsets by over 200 K, in several functionals alike. The model also assumes that H crowds only H, that bare metal atoms crowd only each other, that a co-reactant's own O, N, halogen, Si, B, Al or Zn species crowd only each other (but for O beside a halide or oxide precursor), and that all the rest crowd each other. In DFT's layers those groups do crowd each other. The assumption stands in for a real layer's defects and for reactions on top of it, so the groups' amounts can add up to more than a real face holds. One further run has a single group. Where a layer was calculated in two cells, and its lone fragment binds more strongly in the wider one than in the narrower, that gain is left out, as is any smaller repulsion. Once off its Al, the alane's amine is crowded with the precursor's residues, on its own layer's curve, but is raised by at most its binding."}, "checks_against_measurements": ["This model missed our pass mark against published processes (70% of each outcome right, and temperatures within 50 K, better than guessing their median and 75% in order). So did an earlier version, whose cases guided its changes. It ran at its own doses, on flat faces, and is fitted to no case, but wasn't built blind to any. Growth counted, self-limited or not, at any temperature that the paper tried, unless one foreign solid stayed favoured. The figures are rev-vdW-DF2's. Its new cases are too few for a pass. Of 6 processes that grew the metal, it grew it in 3, but all of those are just old cases with one more dose. In 6 that grew an oxide or a nitride, it grew no metal, but nothing else either. For 7 precursors, its temperatures of decomposition were a mean 219 K from the published ones (42% of the absolute temperature; +162 K with its sign), or 120 K (23%; +40 K) if their carbon can become graphite, against 85 K for guessing their median. Many of the published ones are only upper bounds, and one is disputed. On the old cases, which are no test of the changes, it grew the metal in 19 of the 24 that did (RPBE in 4, and rev-vdW-DF2 in 2 if every adsorbate crowds every other), and wrongly in 3 of the 11 that didn't. It was off by 78 K (16%; +58 K) in 18 lowest reported temperatures of growth, against 47 K for guessing, and by 267 K (50%; +255 K) in 8 of decomposition, or 126 K (24%; +37 K) with graphite, against 86 K. Temperatures outside 50 to 650 °C count as those ends, and without graphite 9 of the 15 precursors didn't decompose below 650 °C. Most of the processes that grew the metal burn the ligands of Ru, Rh or Ir, and none confirms the model's growth from a chloride, or of a silicide or an aluminide.", "The model also missed our pass mark on published processes for Co, Cu, Ni, Pt, W and four nitrides, with no silicide or aluminide among them. They were listed beforehand, but the model was then changed after runs on closely related cycles, and a few weren't calculated. In rev-vdW-DF2 it grew the metal in 13 of 15 that did (7 if every adsorbate crowds every other, and 4 in RPBE), though two of those were only a Cu precursor's own decomposition. The count stayed at 13 until more of nitrogen's steps were added, which made it 14, but that came after these results had been seen, so the gain is no test. It grew the metal in just 2 of 12 more that had been set aside as poorer tests. It grew a conducting nitride in 2 of 10 that did, and only from 450 °C. Of 28 that gave an oxide, another nitride or nothing, it wrongly grew the conductor in 11 (4 with that crowding), and nothing in 14. With O₂ or O₃ as the only co-reactant, all 12 processes of Co, Cu, Ni and W really gave oxides, but it gave the metal in 7. It was off by a mean 122 K (23% of the absolute temperature; +89 K with its sign) in 11 lowest reported temperatures of growth, most of all on the nitrides, against 79 K for guessing their median. In 11 temperatures of decomposition, many only bounds and none on Cu or Ni, it was off by 264 K (51%; +264 K), or 135 K (26%; +84 K) with graphite, against 66 K. Those figures count as 650 °C the 2 that didn't grow below that, and the 7 that didn't decompose (1 with graphite).", "Against the tabulated enthalpies of 26 whole reactions of 12 precursors (halides, carbonyls and RuO₄), for each molecule of precursor, the mean absolute error was 1.57 eV (47% of the mean size) in rev-vdW-DF2, 1.59 (47%) in r²SCAN+rVV10, 1.94 (57%) in optB88-vdW and 1.76 (52%) in RPBE. Every one was too far uphill in every method, so the methods' spread doesn't show this error. VASP repeated three of them in all but RPBE, and was a further 0.05 to 0.36 eV uphill (2% to 13% of the error). In rev-vdW-DF2, 93 differences between them of over 0.3 eV (5.1 on average) were 15% off, and 95% had the right sign. So rev-vdW-DF2 missed our pass mark (0.5 eV and 15%). For 3 that burn two precursors' ligands, the mean absolute error was 5.53 eV (8.9% of the mean size) in rev-vdW-DF2, 4.46 (7.1%) in r²SCAN+rVV10, 5.67 (9.1%) in optB88-vdW and 4.88 (7.8%) in RPBE. So rev-vdW-DF2 missed our pass mark (the same).", "Against 15 barriers of small molecules on Ru, Rh, Ir and NiAl, derived from measurements (three are those of functionals that match molecular beams, one of them RPBE), the mean absolute error was 0.41 eV (46% of the mean size) in rev-vdW-DF2, 0.50 (55%) in r²SCAN+rVV10, 0.35 (39%) in optB88-vdW and 0.16 (18%) in RPBE. On average rev-vdW-DF2 put the 7 from the gas 0.56 eV (77%) too low, the 5 splittings on the surface 0.29 eV (31%) too low and the 3 recombinations 0.28 eV (22%) too high. In rev-vdW-DF2, 29 differences between them of over 0.2 eV (0.87 on average) were 58% off, and 86% had the right sign. So rev-vdW-DF2 missed our pass mark (0.2 eV and 25%, with differences under 50% off and 85% right in sign). RPBE met it. Trends between faces are barely tested. No measured case had a halogen, a precursor or a large ligand, or was on Mo or a silicide.", "Against 9 binding energies of H, O and small molecules on Ru, Rh and Ir, derived from measurements, the mean absolute error was 0.33 eV (29% of the mean size) in rev-vdW-DF2, 0.49 (43%) in r²SCAN+rVV10, 0.33 (29%) in optB88-vdW and 0.29 (25%) in RPBE. In rev-vdW-DF2, all of them were too strong. RPBE's error is mostly that of NH₃ and two alkanes, which it binds too weakly or not at all. In rev-vdW-DF2, 7 differences between them of over 0.2 eV (0.61 on average) were 25% off, and 100% had the right sign. So rev-vdW-DF2 missed our pass mark (0.2 eV and 25%, with differences under 50% off and 85% right in sign). Trends between faces are barely tested. No measured case had a halogen, a precursor or a large ligand, or was on Mo or a compound."], "this_network": {"fragments": 134, "steps": {"with a saddle": 187, "with no saddle on their lowest proposed path": 1, "with an estimated top": 1, "dropped, since a fragment of theirs falls apart by itself": 1}, "layers": 23}, "how_steps_are_given": "Each functional's list is the reaction energy and the barrier (electronic, in eV), and log10 of the rate constant per second at 200, 300 and 400 °C. All are for the bare face, and count from reactants that lie apart, so crowding changes them. A rate is the constant times each reactant's coverage, and a landing's is for one site at its dose's pressure. The bonds and the prefactor are rev-vdW-DF2's, and the prefactor goes with the electronic barrier at 300 °C. The lists of fastest steps rank only scissions, chosen transfers and desorption, and not additions or most other reverse steps, which may be faster.", "cycle": {"simulation": "rev-vdW-DF2's at 400 °C", "outcome": "the cycles deposit an excess of the co-reactant's metal, off the film's composition, with solid Al2O3 favoured; the co-reactant by itself, from the clean face, goes on depositing its own metal", "its last cycle's balance for each Cu atom, to two figures, without traces but with side reactions, which an endless supply of gas can make huge": "Cu(hfac)(vtms)(g) + 5.3e+07 AlH3(N(CH3)3)(g) → 0.12 Cu2Al3(s) + 0.69 CuAl2(s) + 0.057 CuAl(s) + 5.3e+07 Al(s) + 0.75 AlH2(hfac)(g) + 63000 AlH3(g) + vtms(g) + 5.3e+07 N(CH3)3(g) + 0.21 CH3CCH(g) + 7.9e+07 H2(g) + 0.22 CH3(g) + 0.23 CH4(g) + 0.51 H2O(g) + 1.5 HF(g)", "route": "One closed route along that cycle's net flows, for one unit of CuAl2. Others run beside it, so its net reaction needn't be the balance.", "net": {"reaction": "Cu(hfac)(vtms)(g) + 3 AlH3(N(CH3)3)(g) → CuAl2(s) + AlH2(hfac)(g) + vtms(g) + 3 N(CH3)3(g) + 7/2 H2(g)", "electronic energy, and free energy at 200, 300 and 400 °C with each gas at 1 bar, in eV": {"rev-vdW-DF2": [-1.43, -4.45, -5.03, -5.61], "r²SCAN+rVV10": [-1.35, -4.36, -4.94, -5.53], "optB88-vdW": [-0.98, -4.0, -4.58, -5.16], "RPBE": [-2.03, -5.04, -5.62, -6.2]}, "agreement": "The functionals agree on the sign at 300 °C, where they differ by up to 1.04 eV, or 21% of its mean size.", "by_other_methods": {"about": "Enthalpy at 298 K, partly from measurement. The gases and the solid's free atoms are in each method, in Gaussians, with rev-vdW-DF2's vibrations. The atoms condense by their elements' measured enthalpies of sublimation (CRC Handbook, 2000), and a compound forms from its elements in rev-vdW-DF2. It has no spin–orbit coupling, whose lowering of a heavy atom would put deposition further downhill. No rate or simulation uses it. Against the tabulated enthalpies of 12 reductions of gaseous halides and oxides by H₂, the mean absolute error was 0.46 eV (20% of the mean size) in ωB97M-V, 0.55 (23%) in ωB97M(2) and 0.35 (15%) in CCSD(T). So ωB97M-V missed our pass mark (0.5 eV and 15%). On the 26 reactions by which the slabs' methods were checked, the mean absolute error was 0.72 eV (21% of the mean size) in ωB97M-V, 0.85 (25%) in ωB97M(2) and 0.32 (9.4%) in CCSD(T). On the 3 that burn ligands, the mean absolute error was 1.68 eV (2.7% of the mean size) in ωB97M-V, 1.68 (2.7%) in ωB97M(2) and 0.32 (2.1%) in CCSD(T) (on the 1 that gave a value). No scored case had Rh or Ir.", "enthalpy_at_25_°C_eV": {"CCSD(T)": -0.87, "ωB97M-V": -1.19, "ωB97M(2)": -0.76}}}, "doses": [{"dose": "Cu(hfac)(vtms)", "sum": "Al(s) + Cu(hfac)(vtms)(g) + 2 Al* → CuAl2(s) + Al(hfac)* + vtms(g)", "steps": [{"step": "Cu(hfac)(vtms)(g) → Cu(hfac)(vtms)*", "rev-vdW-DF2": [-2.15, 0.0, 3.6, 3.6, 3.5], "r²SCAN+rVV10": [-2.47, 0.0, 3.6, 3.6, 3.5], "optB88-vdW": [-2.48, 0.0, 3.6, 3.6, 3.5], "RPBE": [-0.21, 0.0, 0.0, -0.2, -0.4]}, {"step": "Cu(hfac)(vtms)* → Cu(vtms)* + hfac*", "rev-vdW-DF2": [-0.94, 0.07, 11.9, 12.1, 12.1], "r²SCAN+rVV10": [-1.11, 0.13, 11.2, 11.5, 11.7], "optB88-vdW": [-0.77, 0.06, 12.0, 12.1, 12.2], "RPBE": [-0.21, 0.0, 13.0, 13.1, 13.1], "bonds_at_the_saddle": "Cu–O 2.63 Å", "log10_prefactor": 12.6}, {"step": "Cu(vtms)* → Cu* + vtms*", "rev-vdW-DF2": [-0.04, 0.39, 8.2, 8.9, 9.4], "r²SCAN+rVV10": [0.06, 0.54, 6.6, 7.6, 8.3], "optB88-vdW": [-0.13, 0.3, 9.2, 9.8, 10.1], "RPBE": [0.0, 0.48, 7.3, 8.1, 8.7], "bonds_at_the_saddle": "Cu–C 3.09 Å", "log10_prefactor": 12.4}, {"step": "vtms* → vtms(g)", "rev-vdW-DF2": [0.89, 0.89, 8.9, 10.5, 11.5], "r²SCAN+rVV10": [1.03, 1.03, 7.4, 9.3, 10.5], "optB88-vdW": [0.98, 0.98, 8.0, 9.7, 10.9], "RPBE": [-0.17, 0.0, 13.0, 13.1, 13.1], "log10_prefactor": 18.3}, {"step": "Al(s) → Al*", "reaction_energy_eV": {"rev-vdW-DF2": 0.02, "r²SCAN+rVV10": -0.05, "optB88-vdW": 0.02, "RPBE": 0.04}}, {"step": "Al* + hfac* → Al(hfac)*", "rev-vdW-DF2": [-0.46, 0.84, 5.2, 6.8, 7.9], "r²SCAN+rVV10": [-0.42, 0.98, 3.7, 5.6, 6.9], "optB88-vdW": [-0.48, 0.83, 5.3, 6.9, 8.0], "RPBE": [-0.91, 0.09, 13.0, 13.1, 13.1], "bonds_at_the_saddle": "Al–O 2.29 Å", "log10_prefactor": 14.2}, {"step": "Cu* → Cu(s)", "reaction_energy_eV": {"rev-vdW-DF2": 0.0, "r²SCAN+rVV10": 0.02, "optB88-vdW": -0.02, "RPBE": 0.13}}, {"step": "2/3 Cu(s) + Al* → 1/3 Cu2Al3(s)", "times": "3/2", "reaction_energy_eV": {"rev-vdW-DF2": -0.3, "r²SCAN+rVV10": -0.27, "optB88-vdW": -0.33, "RPBE": -0.3}}, {"step": "Cu2Al3(s) + Al* → 2 CuAl2(s)", "times": "1/2", "reaction_energy_eV": {"rev-vdW-DF2": -0.18, "r²SCAN+rVV10": 0.04, "optB88-vdW": -0.13, "RPBE": -0.19}}]}, {"dose": "AlH3(N(CH3)3)", "sum": "Al(hfac)* + 3 AlH3(N(CH3)3)(g) → Al(s) + AlH2(hfac)(g) + 2 Al* + 3 N(CH3)3(g) + 7/2 H2(g)", "steps": [{"step": "AlH3(N(CH3)3)(g) → AlH3(N(CH3)3)*", "times": "3", "rev-vdW-DF2": [-1.18, 0.0, 4.9, 4.9, 4.9], "r²SCAN+rVV10": [-1.4, 0.0, 4.9, 4.9, 4.9], "optB88-vdW": [-1.16, 0.0, 4.9, 4.9, 4.9], "RPBE": [-0.29, 0.0, 3.1, 2.7, 2.5]}, {"step": "AlH3(N(CH3)3)* → AlH3* + N(CH3)3*", "times": "3", "rev-vdW-DF2": [-0.05, 0.65, 7.0, 8.2, 9.0], "r²SCAN+rVV10": [-0.08, 0.8, 5.4, 6.9, 7.9], "optB88-vdW": [-0.05, 0.62, 7.3, 8.4, 9.2], "RPBE": [-0.02, 0.51, 8.5, 9.4, 10.0], "bonds_at_the_saddle": "Al–N 3.19 Å", "log10_prefactor": 13.9}, {"step": "N(CH3)3* → N(CH3)3(g)", "times": "3", "rev-vdW-DF2": [1.04, 1.04, 6.4, 8.1, 9.3], "r²SCAN+rVV10": [1.25, 1.25, 4.3, 6.3, 7.8], "optB88-vdW": [1.1, 1.1, 5.8, 7.6, 8.9], "RPBE": [0.23, 0.23, 13.0, 13.1, 13.1], "log10_prefactor": 17.3}, {"step": "AlH3* → AlH2* + H*", "times": "3", "rev-vdW-DF2": [-0.09, 0.2, 11.0, 11.4, 11.6], "r²SCAN+rVV10": [-0.24, 0.14, 11.8, 12.0, 12.1], "optB88-vdW": [-0.04, 0.25, 10.6, 11.0, 11.3], "RPBE": [-0.12, 0.23, 10.8, 11.2, 11.4], "bonds_at_the_saddle": "Al–H 2.49 Å", "log10_prefactor": 13.2}, {"step": "AlH2* → AlH* + H*", "times": "3", "rev-vdW-DF2": [-0.13, 0.32, 10.1, 10.7, 11.1], "r²SCAN+rVV10": [-0.33, 0.19, 11.5, 11.8, 12.0], "optB88-vdW": [-0.04, 0.4, 9.3, 10.0, 10.4], "RPBE": [-0.23, 0.25, 10.9, 11.3, 11.6], "bonds_at_the_saddle": "Al–H 2.24 Å", "log10_prefactor": 13.5}, {"step": "AlH* → Al* + H*", "times": "3", "rev-vdW-DF2": [-0.29, 0.28, 10.0, 10.5, 10.8], "r²SCAN+rVV10": [-0.44, 0.32, 9.6, 10.1, 10.5], "optB88-vdW": [-0.25, 0.29, 9.9, 10.4, 10.7], "RPBE": [-0.23, 0.38, 8.9, 9.6, 10.0], "bonds_at_the_saddle": "Al–H 2.01 Å", "log10_prefactor": 12.9}, {"step": "Al(hfac)* + H* → AlH(hfac)*", "rev-vdW-DF2": [-0.17, 0.58, 7.1, 8.1, 8.9], "r²SCAN+rVV10": [0.03, 0.67, 6.1, 7.4, 8.2], "optB88-vdW": [-0.31, 0.49, 8.0, 8.9, 9.5], "RPBE": [0.01, 0.6, 6.8, 7.9, 8.7], "bonds_at_the_saddle": "Al–H 2.60 Å", "log10_prefactor": 13.2}, {"step": "AlH(hfac)* + H* → AlH2(hfac)*", "rev-vdW-DF2": [0.33, 5.5, 6.9, 7.8], "r²SCAN+rVV10": [0.38, 0.7, 5.7, 7.0, 7.9], "optB88-vdW": [0.33, 0.81, 4.6, 6.1, 7.1], "RPBE": [0.4, 0.81, 4.6, 6.1, 7.2], "bonds_at_the_saddle": "Al–H 2.12 Å", "log10_prefactor": 13.2}, {"step": "AlH2(hfac)* → AlH2(hfac)(g)", "rev-vdW-DF2": [2.02, 2.02, -2.0, 1.7, 4.3], "r²SCAN+rVV10": [2.38, 2.38, -5.8, -1.5, 1.6], "optB88-vdW": [2.17, 2.17, -3.5, 0.4, 3.2], "RPBE": [0.3, 0.3, 13.0, 13.1, 13.1], "log10_prefactor": 19.5}, {"step": "2 H* → H2*", "times": "7/2", "rev-vdW-DF2": [0.45, 1.13, 1.8, 3.9, 5.4], "r²SCAN+rVV10": [0.78, 1.2, 1.1, 3.3, 4.8], "optB88-vdW": [0.41, 1.2, 1.1, 3.3, 4.9], "RPBE": [0.34, 1.17, 1.5, 3.6, 5.1], "bonds_at_the_saddle": "H–H 1.23 Å", "log10_prefactor": 13.9}, {"step": "H2* → H2(g)", "times": "7/2", "rev-vdW-DF2": [0.04, 0.04, 11.5, 11.4, 11.4], "r²SCAN+rVV10": [0.04, 0.04, 11.6, 11.5, 11.4], "optB88-vdW": [0.06, 0.06, 11.4, 11.3, 11.3], "RPBE": [-0.01, 0.0, 12.1, 11.9, 11.7], "log10_prefactor": 11.8}, {"step": "Al* → Al(s)", "reaction_energy_eV": {"rev-vdW-DF2": -0.02, "r²SCAN+rVV10": 0.05, "optB88-vdW": -0.02, "RPBE": -0.04}}]}]}, "competing_reactions": {"fastest_steps_of_each_reactant_and_ligand": {"Cu(hfac)(vtms)*": [{"step": "Cu(hfac)(vtms)* → Cu(vtms)* + hfac*", "values": "as above"}, {"step": "Cu(hfac)(vtms)* → Cu(hfac)* + vtms*", "rev-vdW-DF2": [-0.89, 0.24, 10.6, 11.0, 11.4], "r²SCAN+rVV10": [-1.03, 0.25, 10.4, 10.9, 11.3], "optB88-vdW": [-0.76, 0.25, 10.5, 11.0, 11.3], "RPBE": [-0.45, 0.2, 11.0, 11.4, 11.7], "bonds_at_the_saddle": "Cu–C 2.54 Å", "log10_prefactor": 13.1}, {"step": "Cu(hfac)(vtms)* + H* → Cu(vtms)* + Hhfac*", "note": "Its top isn't a converged saddle, but is held where a learned potential's was.", "rev-vdW-DF2": [-0.34, 0.75, 5.8, 7.2, 8.1], "r²SCAN+rVV10": [-0.51, 1.2, 1.1, 3.3, 4.8], "optB88-vdW": [-0.09, 0.84, 4.9, 6.4, 7.5], "RPBE": [-0.13, 1.02, 3.0, 4.8, 6.1], "log10_prefactor": 13.8}, {"step": "Cu(hfac)(vtms)* → Cu(hfac)(vtms)(g)", "rev-vdW-DF2": [2.15, 2.15, -4.1, -0.2, 2.5], "r²SCAN+rVV10": [2.47, 2.47, -7.5, -3.0, 0.1], "optB88-vdW": [2.48, 2.48, -7.6, -3.1, 0.0], "RPBE": [0.21, 0.21, 13.0, 13.1, 13.1], "log10_prefactor": 18.7}], "AlH3(N(CH3)3)*": [{"step": "AlH3(N(CH3)3)* → AlH2(N(CH3)3)* + H*", "rev-vdW-DF2": [-0.29, 0.22, 11.0, 11.4, 11.6], "r²SCAN+rVV10": [-0.42, 0.15, 11.8, 12.0, 12.1], "optB88-vdW": [-0.21, 0.27, 10.5, 10.9, 11.2], "RPBE": [-0.44, 0.21, 11.1, 11.4, 11.7], "bonds_at_the_saddle": "Al–H 2.06 Å", "log10_prefactor": 13.3}, {"step": "AlH3(N(CH3)3)* → AlH3* + N(CH3)3*", "values": "as above"}, {"step": "AlH3(N(CH3)3)* → AlH3(N(CH3)3)(g)", "rev-vdW-DF2": [1.18, 1.18, 5.3, 7.4, 8.8], "r²SCAN+rVV10": [1.4, 1.4, 3.0, 5.5, 7.2], "optB88-vdW": [1.16, 1.16, 5.6, 7.6, 9.0], "RPBE": [0.29, 0.29, 13.0, 13.1, 13.1], "log10_prefactor": 17.8}], "vtms*": [{"step": "vtms* → vtms(g)", "values": "as above"}, {"step": "vtms* → Si(CH3)3* + CH2CH*", "rev-vdW-DF2": [0.06, 1.19, -0.6, 1.6, 3.2], "r²SCAN+rVV10": [-0.11, 1.13, 0.1, 2.2, 3.7], "optB88-vdW": [0.13, 1.31, -1.8, 0.6, 2.3], "RPBE": [0.03, 1.38, -2.5, 0.0, 1.8], "bonds_at_the_saddle": "C–Si 2.52 Å", "log10_prefactor": 12.2}, {"step": "vtms* → Si(CH3)2(CHCH2)* + CH3*", "rev-vdW-DF2": [0.2, 1.44, -2.0, 0.6, 2.5], "r²SCAN+rVV10": [0.04, 1.28, -0.4, 2.0, 3.7], "optB88-vdW": [0.24, 1.55, -3.2, -0.3, 1.7], "RPBE": [0.37, 1.65, -4.2, -1.2, 1.0], "bonds_at_the_saddle": "Si–C 2.48 Å", "log10_prefactor": 13.3}], "hfac*": [{"step": "hfac* → CF2C(O)CHC(CF3)O* + F*", "rev-vdW-DF2": [-1.23, 0.25, 10.7, 11.1, 11.4], "r²SCAN+rVV10": [-1.19, 0.29, 10.3, 10.8, 11.2], "optB88-vdW": [-1.32, 0.21, 11.2, 11.5, 11.8], "RPBE": [-1.88, 0.27, 10.5, 11.0, 11.3], "bonds_at_the_saddle": "C–F 1.96 Å", "log10_prefactor": 13.3}, {"step": "hfac* → CF3CCHC(CF3)O* + O*", "note": "In DFT further bonds parted beyond its top.", "rev-vdW-DF2": [-1.4, 0.42, 9.0, 9.7, 10.2], "r²SCAN+rVV10": [-1.34, 0.51, 8.0, 8.9, 9.5], "optB88-vdW": [-1.56, 0.36, 9.6, 10.2, 10.6], "RPBE": [-1.53, 0.56, 7.5, 8.5, 9.2], "bonds_at_the_saddle": "C–O 1.84 Å", "log10_prefactor": 13.4}, {"step": "hfac* → CF3C(O)CC(CF3)O* + H*", "rev-vdW-DF2": [0.4, 1.56, -1.8, 0.8, 2.7], "r²SCAN+rVV10": [0.22, 1.52, -1.3, 1.3, 3.1], "optB88-vdW": [0.38, 1.63, -2.5, 0.2, 2.2], "RPBE": [0.41, 1.61, -2.3, 0.4, 2.4], "bonds_at_the_saddle": "C–H 1.63 Å", "log10_prefactor": 14.6}], "N(CH3)3*": [{"step": "N(CH3)3* → N(CH3)3(g)", "values": "as above"}, {"step": "N(CH3)3* → CH3N(CH2)CH3* + H*", "rev-vdW-DF2": [0.36, 1.56, -2.4, 0.2, 2.1], "r²SCAN+rVV10": [0.23, 1.48, -1.5, 0.9, 2.7], "optB88-vdW": [0.37, 1.65, -3.4, -0.6, 1.4], "RPBE": [0.53, 1.73, -4.2, -1.2, 0.8], "bonds_at_the_saddle": "C–H 1.67 Å", "log10_prefactor": 13.9}]}, "the_precursor_alone": {"about": "One dose and purge of the precursor on the clean face at 400 °C, in rev-vdW-DF2's simulation.", "gases_given_off_less_taken_up_per_nm2": {"Cu(hfac)(vtms)(g)": -1.2, "vtms(g)": 1.2}, "left_on_each_nm2": {"F*": 7.3, "Al*": 4.3, "O*": 2.1, "CCCHCC*": 0.86, "Cu*": 0.63, "CCCHC(C)O*": 0.35}, "one_of_its_routes": "CuAl2(s) + Cu(hfac)(vtms)(g) → 2 CuAl(s) + vtms(g) + CCCHC(C)O* + 6 F* + O*", "steps": [{"step": "Cu(hfac)(vtms)(g) → Cu(hfac)(vtms)*", "values": "as above"}, {"step": "Cu(hfac)(vtms)* → Cu(vtms)* + hfac*", "values": "as above"}, {"step": "hfac* → CF2C(O)CHC(CF3)O* + F*", "values": "as above"}, {"step": "CF2C(O)CHC(CF3)O* → CF3C(O)CHC(CF)O* + F*", "rev-vdW-DF2": [-2.23, 0.25, 9.6, 10.0, 10.2], "r²SCAN+rVV10": [-2.35, 0.23, 9.8, 10.1, 10.3], "optB88-vdW": [-2.3, 0.21, 10.0, 10.3, 10.4], "RPBE": [-2.09, 0.58, 6.1, 7.0, 7.7], "bonds_at_the_saddle": "C–F 1.57 Å", "log10_prefactor": 12.1}, {"step": "CF3C(O)CHC(CF)O* → CF2C(O)CHC(CF)O* + F*", "rev-vdW-DF2": [-0.65, 0.61, 6.7, 7.7, 8.5], "r²SCAN+rVV10": [-0.86, 0.71, 5.5, 6.8, 7.7], "optB88-vdW": [-0.73, 0.58, 7.0, 8.0, 8.7], "RPBE": [-0.32, 0.84, 4.2, 5.7, 6.8], "bonds_at_the_saddle": "C–F 1.67 Å", "log10_prefactor": 13.1}, {"step": "CF2C(O)CHC(CF)O* → CC(O)CHC(CF2)O* + F*", "rev-vdW-DF2": [-2.23, 0.18, 11.1, 11.3, 11.5], "r²SCAN+rVV10": [-2.35, 0.39, 8.9, 9.5, 9.9], "optB88-vdW": [-2.3, 0.12, 11.8, 11.9, 12.0], "RPBE": [-2.06, 0.28, 10.0, 10.5, 10.8], "bonds_at_the_saddle": "C–F 1.75 Å", "log10_prefactor": 12.9}, {"step": "Cu(vtms)* → Cu* + vtms*", "values": "as above"}, {"step": "CC(O)CHC(CF2)O* → CCCHC(CF2)O* + O*", "rev-vdW-DF2": [-1.09, 0.8, 5.4, 6.9, 7.9], "r²SCAN+rVV10": [-0.86, 1.1, 2.2, 4.3, 5.7], "optB88-vdW": [-1.24, 0.71, 6.3, 7.6, 8.6], "RPBE": [-0.98, 0.67, 6.7, 8.0, 8.9], "bonds_at_the_saddle": "C–O 1.97 Å", "log10_prefactor": 13.9}, {"step": "vtms* → vtms(g)", "values": "as above"}, {"step": "CCCHC(CF2)O* → CCCHC(CF)O* + F*", "rev-vdW-DF2": [-1.53, 0.48, 7.6, 8.4, 9.0], "r²SCAN+rVV10": [-1.96, 0.33, 9.3, 9.8, 10.1], "optB88-vdW": [-1.62, 0.47, 7.8, 8.6, 9.1], "RPBE": [-1.38, 0.8, 4.2, 5.6, 6.6], "bonds_at_the_saddle": "C–F 1.73 Å", "log10_prefactor": 12.6}, {"step": "CCCHC(CF)O* → CCCHC(C)O* + F*", "rev-vdW-DF2": [-1.94, 5.5, 6.7, 7.6], "r²SCAN+rVV10": [-2.04, 0.83, 4.0, 5.5, 6.5], "optB88-vdW": [-2.03, 0.63, 6.2, 7.3, 8.0], "RPBE": [-2.03, 0.98, 2.5, 4.2, 5.4], "bonds_at_the_saddle": "C–F 1.71 Å", "log10_prefactor": 12.8}, {"step": "Cu* → Cu(s)", "values": "as above"}, {"step": "CuAl2(s) → CuAl(s) + Al*", "reaction_energy_eV": {"rev-vdW-DF2": 0.08, "r²SCAN+rVV10": -0.05, "optB88-vdW": 0.08, "RPBE": 0.08}}, {"step": "Cu(s) + Al* → CuAl(s)", "reaction_energy_eV": {"rev-vdW-DF2": -0.46, "r²SCAN+rVV10": -0.43, "optB88-vdW": -0.48, "RPBE": -0.46}}]}, "by_thermodynamics": {"about": "Each reactant's most favourable overall reaction by itself or with the film, whatever its rate, among the calculated solids and this network's gases, by rev-vdW-DF2's free energy at 300 °C.", "Cu(hfac)(vtms)": {"reaction": "49/3 CuAl2(s) + Cu(hfac)(vtms)(g) → 2/3 Al2O3(s) + 3 Al4C3(s) + 2 AlF3(s) + 52/3 CuAl(s) + SiC(s) + 13/2 H2(g)", "electronic energy, and free energy at 200, 300 and 400 °C with each gas at 1 bar, in eV": {"rev-vdW-DF2": [-26.06, -28.66, -28.89, -29.12], "r²SCAN+rVV10": [-29.19, -31.79, -32.02, -32.25], "optB88-vdW": [-29.01, -31.61, -31.84, -32.07], "RPBE": [-19.35, -21.95, -22.18, -22.41]}, "agreement": "The functionals agree on the sign at 300 °C, where they differ by up to 9.84 eV, or 34% of its mean size."}, "AlH3(N(CH3)3)": {"reaction": "4 CuAl2(s) + AlH3(N(CH3)3)(g) → Al4C3(s) + 4 CuAl(s) + AlN(s) + 6 H2(g)", "electronic energy, and free energy at 200, 300 and 400 °C with each gas at 1 bar, in eV": {"rev-vdW-DF2": [-2.93, -6.32, -6.81, -7.31], "r²SCAN+rVV10": [-3.4, -6.79, -7.28, -7.78], "optB88-vdW": [-3.58, -6.97, -7.46, -7.96], "RPBE": [-1.53, -4.92, -5.4, -5.91]}, "agreement": "The functionals agree on the sign at 300 °C, where they differ by up to 2.06 eV, or 31% of its mean size."}}, "decomposition_in_the_gas": {"method": "Single points in Gaussian bases in our DFT code, on PBE0-D3(BJ) structures, for the single steps that a search with the learned potential OrbMol-v2 found likeliest. Saddles have transition-state theory's rates, and bonds that break without one a ceiling, from rejoining at every collision. The rates are for 10 Pa of the vapour in 100 Pa of N2, and are forward ones alone, so less is lost where the products rejoin. Surfaces, chains and routes of several steps aren't counted, and can be far faster. Against 5 measured rates of silanes' and aluminium alkyls' eliminations at high pressure, the rates were off by a mean factor of 18.1 in ωB97M-V, 19.8 in PBE0-D3(BJ) and 86.0 in r²SCAN-D4. As free-energy barriers, in ωB97M-V, 8 differences between them of over 0.2 eV (0.68 on average) were 29% off, and 100% had the right sign. So ωB97M-V missed our pass mark (tenfold, with differences under 50% off and 85% right in sign). No transition metal's rate was checked, nor the slowing at low pressure. These rates aren't in the simulation.", "Cu(hfac)(vtms)": {"fastest_at_400_°C": "Cu(hfac)(vtms) → Cu(hfac) + vtms", "log10 of a ceiling on the calculated channels' forward rate per second at 200, 300 and 400 °C": {"ωB97M-V": [1.1, 4.4, 6.4], "PBE0-D3(BJ)": [-0.4, 3.1, 5.6], "r²SCAN-D4": [-4.1, 0.1, 3.0], "ωB97M(2)": [-2.0, 1.8, 4.5], "CCSD(T)": [-1.2, 2.4, 5.0]}}, "AlH3(N(CH3)3)": {"fastest_at_400_°C": "AlH3(N(CH3)3) → AlH3 + N(CH3)3", "log10 of a ceiling on the calculated channels' forward rate per second at 200, 300 and 400 °C": {"ωB97M-V": [2.3, 4.2, 5.3], "PBE0-D3(BJ)": [2.3, 4.2, 5.3], "r²SCAN-D4": [2.0, 4.1, 5.2], "ωB97M(2)": [2.2, 4.2, 5.3], "CCSD(T)": [2.1, 4.1, 5.3]}}}}, "simulated_growth": {"about": "Simulated every 25 °C. Growth is the metal's atoms a nm² in the last cycle, and counts from 0.15. It's unlimited, as in chemical vapour deposition, if it's over 30 or if a dose of the precursor by itself still deposits over a quarter as much after 200 to 1,900 s of it, on the shared steps, which lack any traps or routes that this cycle's add. That deposit may then still be changing, by tenfold or more. What one reactant deposits otherwise is named at about that share, and etching is a net loss of the metal. Such rates assume an endless supply of gas. Self-limited growth needn't be saturated, since the cycle may clear the residues that stop a reactant by itself. A window is where growth is self-limited, the metal's share of the deposit is within 9 at.% of the film's, the precursor doesn't go on depositing with its residues, and no foreign solid is named. One is named only if it's favoured at the end of every dose (in unlimited growth, of the precursor's), among the elements and the incomplete set of compounds, nearly all binary, that were calculated. The face also has to hold over one atom a nm² of each of its foreign elements, even if only in whole ligands, so a solid may be favoured within a window too. Of several, the one that gains most for each of its atoms is named, though another may be more stable. All four functionals put every checked deposition from a halide, a carbonyl or RuO4 too far uphill, by about half of its enthalpy's mean size, so a lack of growth, or etching, may be false even where they agree.", "doubt": "As the precursor lands, a ligand already lets go of much of its hold on the metal, so its binding includes that, and its first barriers aren't those of the whole molecule. Whether a search finds such a form is partly chance, and can make similar precursors' binding differ by over 2 eV. The precursor's carbon has no sink in the model's main runs, so any that stays shuts the face, and limits the growth by assumption. A lack of deposition by the precursor alone, or a window's upper end, is therefore no sign that it's stable. In the other limit, if its carbon can also become graphite with no barrier, which may be too easy, the precursor alone still stops up to 650 °C in rev-vdW-DF2. Other residues, or fragments that don't reach bare C, can still shut the face, so that is no sign of stability either. No calculated solid limits how fast AlH3 can leave, so that volatility is assumed. In r²SCAN+rVV10 the equations couldn't be integrated at some temperatures up to 400 °C, which count as giving no growth. Near or below the simulated amounts of F* and O*, DFT's layers rebuild the face or react, so their saturation is unsure, and a real face may go on reacting.", "rev-vdW-DF2": {"outcomes": {"50 to 75 °C": "the cycles deposit an excess of the co-reactant's metal, with solid AlF3 favoured; the co-reactant by itself, from the clean face, goes on depositing its own metal", "100 to 375 °C": "the cycles deposit an excess of the co-reactant's metal, with solid Al2O3 favoured; the co-reactant by itself, from the clean face, goes on depositing its own metal", "400 to 650 °C": "the cycles deposit an excess of the co-reactant's metal, off the film's composition, with solid Al2O3 favoured; the co-reactant by itself, from the clean face, goes on depositing its own metal"}, "°C": [100, 150, 200, 250, 300, 350, 400], "Cu in a cycle": [0, 0, 0.017, 0, 0.044, 0.033, 0.19], "Al in a cycle": [480, 6500, 67000, 230000, 1800000, 4500000, 9900000], "Cu from the precursor alone, with no sink for its carbon": [0, 0, 0, 0, 0, 0, 0], "Cu from the precursor alone, if its residues can form solids, and its carbon graphite, with no barrier": [0, 0, 0, 0, 0, 0, 0], "atoms from AlH3(N(CH3)3) alone, in one dose after a long exposure of the clean face": [9600, 130000, 910000, 3600000, 8500000, 11000000, 11000000], "still_changing_in_the_last_cycle": "150 to 200 and 300 to 325 °C", "C left in broken ligands by its first dose": [8.1, 7.2, 6.5, 6.2, 6.2, 6.1, 6.0]}, "r²SCAN+rVV10": {"outcomes": {"50 °C": "the equations couldn't be integrated", "75 to 150 °C": "the cycles deposit an excess of the co-reactant's metal, with solid AlF3 favoured; the co-reactant by itself, from the clean face, goes on depositing its own metal", "175 to 225 °C": "the cycles deposit an excess of the co-reactant's metal, with solid Al2O3 favoured; the co-reactant by itself, from the clean face, goes on depositing its own metal", "250 to 350 °C": "the cycles deposit an excess of the co-reactant's metal, off the film's composition, with solid Al2O3 favoured; the co-reactant by itself, from the clean face, goes on depositing its own metal", "375 to 650 °C": "the cycles deposit an excess of the co-reactant's metal, with solid Al2O3 favoured; the co-reactant by itself, from the clean face, goes on depositing its own metal"}, "°C": [100, 150, 200, 250, 300, 350, 400], "Cu in a cycle": [0, 0, 0, 0.23, 0.28, 0.32, 0.02], "Al in a cycle": [4200, 45000, 340000, 1900000, 10000000, 11000000, 10000000], "Cu from the precursor alone, with no sink for its carbon": [0, 0, 0, 0, 0, 0, 0], "Cu from the precursor alone, if its residues can form solids, and its carbon graphite, with no barrier": [0, 0, 0, 0, 0, 0, 0], "atoms from AlH3(N(CH3)3) alone, in one dose after a long exposure of the clean face": [5300, 110000, 1200000, 8000000, 12000000, 11000000, 11000000], "still_changing_in_the_last_cycle": "275 to 400 °C", "C left in broken ligands by its first dose": [9.2, 7.8, 7.2, 7.1, 7.0, 6.5, 6.1]}, "optB88-vdW": {"outcomes": {"50 °C": "no growth of CuAl2, with solid AlF3 favoured; the co-reactant by itself, from the clean face, goes on depositing its own metal", "75 to 100 °C": "the cycles deposit an excess of the co-reactant's metal, with solid AlF3 favoured; the co-reactant by itself, from the clean face, goes on depositing its own metal", "125 to 525 °C": "the cycles deposit an excess of the co-reactant's metal, with solid Al2O3 favoured; the co-reactant by itself, from the clean face, goes on depositing its own metal", "550 to 650 °C": "the cycles deposit an excess of the co-reactant's metal, off the film's composition, with solid Al2O3 favoured; the co-reactant by itself, from the clean face, goes on depositing its own metal"}, "°C": [100, 150, 200, 250, 300, 350, 400], "Cu in a cycle": [0, 0, 0, 0.022, 0.0082, 0, 0], "Al in a cycle": [18, 210, 3100, 46000, 100000, 340000, 1100000], "Cu from the precursor alone, with no sink for its carbon": [0, 0, 0, 0, 0, 0, 0], "Cu from the precursor alone, if its residues can form solids, and its carbon graphite, with no barrier": [0, 0, 0, 0, 0, 0, 0], "atoms from AlH3(N(CH3)3) alone, in one dose after a long exposure of the clean face": [310, 6500, 67000, 340000, 1200000, 2900000, 5800000], "still_changing_in_the_last_cycle": "225 to 300 °C", "C left in broken ligands by its first dose": [7.4, 6.5, 6.2, 6.2, 6.2, 6.2, 6.1], "at_50_°C_where_the_cycles_give_no_growth": {"left_on_each_nm2": {"Al*": 13, "F*": 6.1, "H*": 5.3, "AlH3*": 4.6}}}, "RPBE": {"outcomes": {"50 to 75 °C": "growth, off the film's composition, with solid AlF3 favoured; the co-reactant by itself, from the clean face, goes on depositing its own metal", "100 °C": "the cycles deposit an excess of the co-reactant's metal, off the film's composition, with solid AlF3 favoured; the co-reactant by itself, from the clean face, goes on depositing its own metal", "125 to 150 °C": "the cycles deposit an excess of the co-reactant's metal, with solid Al2O3 favoured; the co-reactant by itself, from the clean face, goes on depositing its own metal", "175 to 275 °C": "the cycles deposit an excess of the co-reactant's metal, with solid C favoured; the co-reactant by itself, from the clean face, goes on depositing its own metal", "300 to 600 °C": "the cycles deposit an excess of the co-reactant's metal, with solid Al2O3 favoured; the co-reactant by itself, from the clean face, goes on depositing its own metal", "625 to 650 °C": "the cycles deposit an excess of the co-reactant's metal, off the film's composition, with solid Al2O3 favoured; the co-reactant by itself, from the clean face, goes on depositing its own metal"}, "°C": [100, 150, 200, 250, 300, 350, 400], "Cu in a cycle": [0.17, 0.14, 0.025, 0.015, 0.018, 0, 0], "Al in a cycle": [75, 740, 2000, 2000, 1800, 1700, 1600], "Cu from the precursor alone, with no sink for its carbon": [0, 0, 0, 0, 0, 0, 0], "Cu from the precursor alone, if its residues can form solids, and its carbon graphite, with no barrier": [0, 0, 0, 0, 0, 0, 0], "atoms from AlH3(N(CH3)3) alone, in one dose after a long exposure of the clean face": [75, 740, 2000, 2000, 1800, 1700, 1600], "still_changing_in_the_last_cycle": "300 to 550 °C", "C left in broken ligands by its first dose": [2.0, 2.3, 1.6, 1.4, 1.4, 1.5, 1.5]}, "rev-vdW-DF2, if every adsorbate crowds every other": {"50 to 175 °C": "no growth of CuAl2, with solid AlF3 favoured; the co-reactant by itself, from the clean face, goes on depositing its own metal", "200 to 325 °C": "no growth of CuAl2, with solid C favoured; the co-reactant by itself, from the clean face, goes on depositing its own metal", "350 to 600 °C": "the cycles deposit an excess of the co-reactant's metal, with solid Al2O3 favoured; the co-reactant by itself, from the clean face, goes on depositing its own metal", "625 to 650 °C": "the cycles deposit an excess of the co-reactant's metal, off the film's composition, with solid Al2O3 favoured; the co-reactant by itself, from the clean face, goes on depositing its own metal"}}, "one_simulated_cycle": {"about": "Cycle 100 of rev-vdW-DF2's simulation at 400 °C, on each nm². Only the largest amounts are given.", "doses": [{"dose": "Cu(hfac)(vtms)", "gases_given_off_less_taken_up": {"Cu(hfac)(vtms)(g)": -0.19, "vtms(g)": 0.19}, "left_after_its_purge": {"O*": 13, "Al*": 13, "F*": 0.28, "Al(hfac)*": 0.14}, "change_in_solids": {"Al(s)": -0.48, "CuAl2(s)": 0.13, "Cu2Al3(s)": 0.023}}, {"dose": "AlH3(N(CH3)3)", "gases_given_off_less_taken_up": {"H2(g)": 15000000, "AlH3(N(CH3)3)(g)": -9900000, "N(CH3)3(g)": 9900000, "AlH3(g)": 12000, "HF(g)": 0.28, "AlH2(hfac)(g)": 0.14, "H2O(g)": 0.095}, "left_after_its_purge": {"O*": 13, "Al*": 13}, "change_in_solids": {"Al(s)": 9900000}}]}, "simulated_window_up_to_400_°C": {"rev-vdW-DF2": "none", "r²SCAN+rVV10": "none", "optB88-vdW": "none", "RPBE": "none", "agreement": "No functional has one.", "rev-vdW-DF2, if every adsorbate crowds every other": "none"}}